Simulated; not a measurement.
{"formula": "SrCa2RhO5", "space_group": "Immm", "property": "relaxed structure and formation energy", "method": {"name": "r²SCAN", "program": "dft", "known_error": "On oxides and halides in our tests, it missed measured formation enthalpies by 0.07 eV per atom and volumes by 1% on average. Its competing phases and elements may have used one too. Put on one zero, their energies agreed within 0.13 meV per atom in nine of ten, but about one magnetic run in fifty ended in another state."}, "notes": ["A learned potential took the relaxation's first steps, and DFT finished it. No distortion of lower symmetry was looked for, except any that an order of spins or orbitals brings, so the crystal may be unstable against one.", "The hull is built from a list of measured and predicted phases of these elements, in the same method. Most of those were relaxed by a learned potential and then loosely by DFT, which in a few left the potential's cell as it was.", "In our tests the cohesive energies of 22 transition metals missed by 0.4 eV per atom on average, and a compound carries its elements' errors in proportion.", "A label such as O1 counts that element's sites, in the structure's order.", "The formation energy is relative to fcc Sr (ferromagnetic in r²SCAN, unlike the real metal; the moments lower that metal by about 8 meV per Sr atom), fcc Ca, fcc Rh and O₂ molecules.", "Our list of phases has no other structure of this formula, so none was compared.", "Its gap is called direct or indirect in the zone of the magnetic cell, which is 4 times as large as the crystal's primitive cell and folds its bands.", "The calculation leaves out spin–orbit coupling, which is strong on Rh, and can change or remove the moments, and with them the order and any gap.", "r²SCAN can choose the wrong magnetic order, or give one to a crystal that really has none."], "caution": "Some of these results are doubtful; see the notes after them.", "structure": {"cell": {"a": 3.717, "b": 5.712, "c": 11.269}, "sites": [["Sr", "2a", 0, 0, 0], ["Ca", "4j", 0.5, 0, 0.2865], ["Rh", "2c", 0.5, 0.5, 0], ["O", "2d", 0.5, 0, 0.5], ["O", "8l", 0, 0.2428, 0.3678]], "relaxed_in": "r²SCAN", "before_relaxation": {"source": "a calculated one from the Alexandria database", "space_group": "Immm", "cell": {"a": 3.785, "b": 5.758, "c": 11.369}, "sites": [["Sr", "2a", 0, 0, 0], ["Ca", "4j", 0.5, 0, 0.2872], ["Rh", "2c", 0.5, 0.5, 0], ["O", "2d", 0.5, 0, 0.5], ["O", "8l", 0, 0.2439, 0.3673]]}}, "values": {"formation_energy_eV_per_atom": -2.441, "energy_above_hull_meV_per_atom": 39, "cohesive_energy_eV_per_atom": 5.29, "band_gap_eV": 0.32, "gap_is_direct": false, "least_direct_gap_eV": 0.33, "density_g_per_cm3": 4.87, "volume_Å3_per_atom": 13.29, "magnetic_order": "antiferromagnetic", "kind_of_order_is_decided_in_this_method": true, "net_moment_μB_per_formula_unit": 0.0, "dimensions_of_bonding": 3, "is_polar": false, "nearest_neighbours_Å": {"Rh–O": 1.86, "Ca–O": 2.28, "Sr–O": 2.8}, "neighbours": {"Sr": "10 O (8 at 2.80 and 2 at 2.86 Å)", "Ca": "7 O (2 at 2.28, 1 at 2.41 and 4 at 2.49 Å)", "Rh": "6 O (2 at 1.86 and 4 at 2.04 Å) [RhO₆ octahedron, angles 86 to 94°]", "O1": "2 Rh at 1.86 Å (180° apart), 2 Ca at 2.41 Å and 2 Sr at 2.86 Å", "O2": "1 Rh at 2.04 Å, 3 Ca (1 at 2.28 and 2 at 2.49 Å) and 2 Sr at 2.80 Å"}, "shortest_distances_of_other_pairs_Å": {"Ca–Rh": 3.04, "Sr–Rh": 3.41, "Ca–Ca": 3.51, "Sr–Sr": 3.72, "Rh–Rh": 3.72, "Sr–Ca": 3.73}, "lowest_mixture_of_other_formulas": [{"formula": "Sr3CaRhO6", "space_group": "R-3c", "share_of_atoms": 0.407, "formation_energy_eV_per_atom": -2.586, "structure_is_by_analogy": true}, {"formula": "CaRhO3", "space_group": "Cmcm", "share_of_atoms": 0.37, "formation_energy_eV_per_atom": -1.919, "structure_is_from": "the Materials Project"}, {"formula": "CaO", "space_group": "Fm-3m", "share_of_atoms": 0.222, "formation_energy_eV_per_atom": -3.219, "structure_is_from": "the Materials Project"}], "energy_above_that_mixture_meV_per_atom": 39}, "notes_on_the_results": {"notes": ["Through its 10 O, Sr shares faces with 2 Sr, 4 Ca and 4 Rh, edges with 4 Ca, and corners with 2 Sr and 8 Ca. Through its 7 O, Ca shares faces with 2 Sr and 2 Rh, edges with 2 Sr and 6 Ca, and corners with 4 Sr, 1 Ca and 2 Rh. Through its 6 O, Rh shares faces with 4 Sr and 4 Ca, and corners with 4 Ca and 2 Rh (Rh–O–Rh 180°).", "In its magnetic order, a distortion shifts atoms by up to 0.03 Å, which is averaged out in the structure that is given. Before that averaging, Rh has 6 O (1 at 1.84, 1 at 1.87 and 4 at 2.04 Å).", "Without a U, the gap in r²SCAN of a compound with moments on an open d shell can be several times too narrow."]}, "run_times": {"relaxation_and_ground_state": ["The learned potential PET-MAD, first guess at the structure, which DFT may not use (9 atoms): 19 s on 4 vCPUs (AMD EPYC).", "r²SCAN single point, 11 runs (9 atoms): from 7 s (243 k-points, light settings) to 25 s (480 k-points, spin-polarised, light settings) on 4 vCPUs (AMD EPYC), summing to 3.0 min.", "r²SCAN single point, 15 runs (spin-polarised): from 12 s (18 atoms, 150 k-points, light settings) to 67 s (36 atoms, 144 k-points) on 16 vCPUs, summing to 7.4 min.", "r²SCAN relaxation, 5 runs (spin-polarised): from 14 s (9 atoms, 320 k-points, 5 steps) to 37 s (18 atoms, 360 k-points, 4 steps) on 16 vCPUs (AMD EPYC), summing to 2.3 min.", "r²SCAN single point with band energies, 3 runs (36 atoms, 144 k-points, spin-polarised): from 60 s (bands at 49 k-points) to 91 s (bands at 79 k-points) on 16 vCPUs (AMD EPYC), summing to 3.5 min.", "Together these used 3.7 vCPU-hours."]}}